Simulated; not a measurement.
{"formula": "Ca5Cu3", "space_group": "I4/mcm", "property": "relaxed structure and formation energy", "method": {"name": "r²SCAN", "program": "dft", "known_error": "On alloys and other crystals with few anions or none in our tests, it missed measured formation enthalpies by 0.05 eV per atom and volumes by 1.5% on average. Its competing phases and elements may have used any of our builds. Put on one zero, their energies agreed within 0.13 meV per atom in nine of ten, but about one magnetic run in fifty ended in another state."}, "notes": ["A learned potential took the relaxation's first steps, and DFT finished it. No distortion of lower symmetry was looked for, except any that an order of spins or orbitals brings, so the crystal may be unstable against one.", "The hull is built from a list of measured and predicted phases of these elements, in the same method. Most of those were relaxed by a learned potential and then loosely by DFT, which in a few left the potential's cell as it was.", "In our tests the cohesive energies of 22 transition metals missed by 0.4 eV per atom on average, and a compound carries its elements' errors in proportion.", "The states at the Fermi level are averaged over about 0.1 eV.", "A label such as Ca1 counts that element's sites, in the structure's order.", "The formation energy is relative to fcc Ca and fcc Cu.", "Our list of phases has no other structure of this formula, so none was compared."], "structure": {"cell": {"a": 7.644, "c": 14.771}, "sites": [["Ca", "4c", 0, 0, 0], ["Ca", "16l", 0.1729, 0.6729, 0.1434], ["Cu", "4a", 0, 0, 0.25], ["Cu", "8h", 0.3886, 0.8886, 0]], "relaxed_in": "r²SCAN", "before_relaxation": {"source": "a guess, made by putting other elements into another crystal's structure, and relaxing or resizing it with learned potentials", "space_group": "I4/mcm", "cell": {"a": 7.755, "c": 14.42}, "sites": [["Ca", "4c", 0, 0, 0], ["Ca", "16l", 0.1707, 0.6707, 0.144], ["Cu", "4a", 0, 0, 0.25], ["Cu", "8h", 0.3888, 0.8888, 0]]}}, "values": {"formation_energy_eV_per_atom": -0.059, "energy_above_hull_meV_per_atom": 31, "cohesive_energy_eV_per_atom": 2.82, "band_gap_eV": 0.0, "states_at_fermi_level_per_eV_per_atom": 0.58, "unenhanced_sommerfeld_coefficient_mJ_per_K2_per_mol_of_atoms": 1.36, "density_g_per_cm3": 3.01, "volume_Å3_per_atom": 26.97, "magnetic_order": "none", "dimensions_of_bonding": 3, "is_polar": false, "nearest_neighbours_Å": {"Cu–Cu": 2.41, "Ca–Cu": 3.07}, "neighbours": {"Ca1": "6 Cu (4 at 3.09 and 2 at 3.69 Å) and 8 Ca at 3.53 Å", "Ca2": "5 Cu (2 at 3.07, 1 at 3.15 and 2 at 3.24 Å) and 4 Ca (2 at 3.53, 1 at 3.56 and 1 at 3.74 Å)", "Cu1": "10 Ca (8 at 3.24 and 2 at 3.69 Å)", "Cu2": "1 Cu at 2.41 Å and 8 Ca (4 at 3.07, 2 at 3.09 and 2 at 3.15 Å)"}, "lowest_mixture_of_other_formulas": [{"formula": "Ca2Cu", "space_group": "Pnma", "share_of_atoms": 0.75, "formation_energy_eV_per_atom": -0.084, "structure_is_from": "the Materials Project"}, {"formula": "CaCu", "space_group": "P2_1/m", "share_of_atoms": 0.25, "formation_energy_eV_per_atom": -0.108, "structure_is_from": "the Materials Project"}], "energy_above_that_mixture_meV_per_atom": 31}, "notes_on_the_results": {"notes": ["The relaxed crystal is itself among the listed phases, one built by analogy.", "No lower state came from starting with parallel spins."]}, "run_times": {"relaxation_and_ground_state": ["The learned potential PET-MAD, first guess at the structure, which DFT may not use (16 atoms): 12 s on 4 vCPUs (AMD EPYC).", "r²SCAN single point, 5 runs (16 atoms): from 14 s (75 k-points, light settings) to 30 s (200 k-points) on 4 vCPUs (AMD EPYC), summing to 1.9 min.", "r²SCAN relaxation (16 atoms, 5×5×5 k-mesh, 4 steps): 12 s on 16 vCPUs (AMD EPYC).", "r²SCAN single point with band energies (16 atoms, 5×5×5 k-mesh, bands at 70 k-points): 18 s on 16 vCPUs (AMD EPYC).", "Together these used 16 vCPU-minutes."]}}